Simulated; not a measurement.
{"formula": "GdP", "space_group": "Fm-3m", "property": "Mössbauer parameters", "of": {"nucleus": "155Gd"}, "method": {"name": "r²SCAN", "program": "dft", "known_error": "In our tests its isomer shifts missed 17 measured ones by 0.02 mm/s on average, of a range of 0.7."}, "notes": ["The parameters are for atoms at rest. Velocities are for the γ ray of 86.5 keV. The coupling is eQVzz, for the ground level's tabulated quadrupole moment Q of +1270 mb (Stone, IAEA, INDC(NDS)-0833, 2021).", "The isomer shift is against a source in SmPd₃, from the density at the nucleus by a straight line that is fitted to the measured shifts of 17 sites. Thirteen of those sites are in closely related silicides, and none is in an oxide. In our tests on three metals, Vzz was 0.4 to 1.6 times the measured one.", "Spin–orbit coupling is left out, which can move the gradients at and beside Gd. In our tests it moved some heavy elements' by next to nothing, and Bi's in Bi₂Se₃ by over half.", "The gradients are those of the magnetic state, whose order, uneven filling of the orbitals or slight distortion can give a site a gradient or an asymmetry that the structure's symmetry forbids.", "The remaining notes are on the crystal's structure and ground state.", "r²SCAN can choose the wrong magnetic order in a metal."], "caution": "The crystal's structure or ground state is in some doubt; see the notes after the results.", "structure": {"cell": {"a": 5.744}, "sites": [["Gd", "4a", 0, 0, 0], ["P", "4b", 0.5, 0.5, 0.5]], "relaxed_in": "r²SCAN", "starting_structure": "a calculated one from the Materials Project"}, "values": {"sites": {"Gd": {"isomer_shift_mm_per_s": 0.51, "quadrupole_coupling_mm_per_s": -0.07, "Vzz_1e21_V_per_m2": -0.168, "asymmetry": 0, "Vzz_axis": "along ⟨111⟩"}}}, "ground_state": {"method": "r²SCAN", "program": "dft", "energy_above_hull_meV_per_atom": 0, "magnetic_order": "antiferromagnetic", "kind_of_order_is_decided_in_this_method": false}, "notes_on_the_results": {"notes": ["No hyperfine field is given, since in our tests at Eu and Gd its contact part was 3 to 8 times the whole measured field.", "The structure's symmetry would allow no gradient at Gd, but the magnetic order, or a distortion too slight to be shown, breaks that symmetry.", "The remaining notes are on the crystal's structure and ground state.", "The magnetic order is undecided, since the lowest states are too close to rank with confidence."]}, "run_times": {"this_property": ["r²SCAN single point with electric field gradients, 2 runs (4 atoms, spin-polarised): 23 s (4,000 k-points) and 41 s (10,976 k-points) on 16 vCPUs (AMD EPYC)."]}}